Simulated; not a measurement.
{"formula": "NaTiO(PO4)", "space_group": "P2_1/c", "property": "band gap", "method": {"name": "HSE06, without phonons or spin–orbit coupling, but for the values that name the coupling", "program": "dft"}, "notes": ["HSE06's band edges were sought on its k-mesh, at points where the ground state's bands lie at or near their edges, and where its own levels pointed to a narrower gap. So a place that symmetry doesn't fix is usually taken from those bands, and is only rough.", "Coordinates of k are in the reciprocal axes of the conventional cell."], "caution": "The crystal's structure or ground state is in some doubt; see the notes after the results.", "structure": {"cell": {"a": 6.609, "b": 8.505, "c": 7.084, "beta": 115.03}, "sites": [["Na", "4e", 0.249, 0.0799, 0.231], ["Ti", "4e", 0.2518, 0.7433, 0.9851], ["P", "4e", 0.2496, 0.0701, 0.7493], ["O", "4e", 0.0647, 0.1776, 0.5969], ["O", "4e", 0.1582, 0.534, 0.3746], ["O", "4e", 0.2513, 0.681, 0.7509], ["O", "4e", 0.3456, 0.532, 0.1265], ["O", "4e", 0.4297, 0.1811, 0.8998]], "relaxed_in": "r²SCAN", "starting_structure": "a calculated one from the Materials Project"}, "values": {"band_gap_eV": 4.92, "gap_type": "indirect", "valence_top_at": "near k = (0.36, 0.17, −0.09)", "conduction_bottom_at": "zone-boundary point k = (0.5, 0.5, 0)", "least_direct_gap_eV": 4.96, "least_direct_gap_at": "zone-boundary point k = (0.5, 0, 0)", "band_gap_with_spin_orbit_eV": 4.92}, "ground_state": {"method": "r²SCAN", "program": "dft", "energy_above_hull_meV_per_atom": 0, "band_gap_eV": 3.61, "magnetic_order": "none"}, "notes_on_the_results": {"notes": ["Spin–orbit coupling doesn't change the gap in r²SCAN on this structure, and so is taken not to change HSE06's.", "The remaining notes are on the crystal's structure and ground state.", "Learned potentials relaxed some other structures of this formula and put them higher, and DFT didn't calculate them, so one may still be lower."], "on_the_method": {"known_error": "In our tests on 35 oxides of early transition metals to which it gave over 4 eV, HSE06's gap was always wider than the measured one, mostly an edge of absorption, by 1.0 eV on average."}}, "run_times": {"this_property": ["HSE06 single point with band energies (32 atoms, 20 k-points, bands at 12 k-points): 46 s on 16 vCPUs (AMD EPYC).", "r²SCAN+SOC single point with band energies (32 atoms, 24 k-points, with a search for the band edges over many further k-points): 27 s on 16 vCPUs (AMD EPYC).", "Together these used 19 vCPU-minutes.", "Of these, the runs added for a study of the band edges with spin–orbit coupling (methods run: r²SCAN+SOC) used 7.2 vCPU-minutes.", "A calculation may also rest on runs that weren't added for it."]}}